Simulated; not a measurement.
{"formula": "Ti5Si0.75Ga2.25", "space_group": "P6_3/mcm", "property": "random alloy", "of": {"alloy": "Ti5(Si1-xGax)3", "x": 0.75}, "method": {"name": "r²SCAN on a special quasirandom cell of 64 atoms, at 0 K and without the entropy of mixing", "program": "The DFT code, and icet 4.0 for the arrangement", "known_error": "We have no test on such alloys, and in our tests on eight alloys of two metals, the mixing energy missed the measured or fitted one by 17 meV per atom on average, and by 48 in Cu–Au."}, "notes": ["In our tests on metals, r²SCAN made strong magnets' moments 14% too large on average, and gave moments to many that have no magnetic order, which can also shift a mixing energy.", "The distances are means over each shared site's 11 nearest atoms.", "The formation energy is relative to ω-Ti (lower in r²SCAN than its usual form), α-Ga and diamond Si."], "caution": "Some of these results are doubtful; see the notes after them.", "structure": {"cell": {"a": 7.536, "c": 5.256}, "sites": [["Ti", "4d", "1/3", "2/3", 0], ["Ti", "6g", 0.2425, 0, 0.25], [{"Si": 0.25, "Ga": 0.75}, "6g", 0.6077, 0, 0.25]], "relaxed_in": "r²SCAN", "starting_structure": "one between the relaxed Ti5Si3 and Ti5Ga3, both begun in the structure of Ti5Si3, which is a measured one from the Crystallography Open Database"}, "values": {"mixing_energy_meV_per_atom": -2.9, "interaction_parameter_eV_per_shared_site": -0.041, "formation_energy_eV_per_atom": -0.565, "net_spin_moment_μB_per_atom": 0.14, "mean_sizes_of_spin_moments_in_atomic_spheres_μB": {"Ti": 0.19}, "density_g_per_cm3": 5.36, "volume_Å3_per_atom": 16.16, "volume_above_vegards_law_percent": -0.1, "mean_nearest_neighbour_distances_Å": {"Ti–Si": 2.67, "Ti–Ga": 2.71, "Si–Si": 3.1, "Si–Ga": 3.11, "Ga–Ga": 3.08}}, "ground_state": {"method": "r²SCAN", "program": "dft", "energy_above_hull_meV_per_atom": 17}, "notes_on_the_results": {"notes": ["Those differ slightly, which adds to the error of any difference between the runs, and can by itself fail a check.", "Among measured and predicted phases the hull is of Ti5Ga3 (I4/mcm) and Ti5Si3 (P6_3/mcm), and lies 20 meV per atom below the end members in this structure, from which the mixing energy is taken.", "The mixing energy takes the end members on the cell's own k-points, and would be −3.0 meV per atom with them on their usual meshes. In our tests on small cells of metals, the k-points left errors of up to 4 meV per atom in the mixing energy.", "The cell's spins were started in the ferromagnetic order that was found for Ti5Ga3. No other start was tried, so a lower state may exist, and a real alloy's spins may be disordered. The mixing energy is taken from each end member's own lowest state, which for Ti5Si3 has no moments.", "The structure is the supercell's average, in Ti5Si3's symmetry, and the atoms lie up to 0.08 Å from its sites. A learned potential took the relaxation's first steps, and DFT finished it."]}, "run_times": {"this_property": ["r²SCAN single point, 10 runs (16 atoms): from 6 s (175 k-points, light settings) to 49 s (175 k-points, spin-polarised, light settings) on 4 vCPUs, summing to 2.9 min.", "r²SCAN single point, 3 runs (spin-polarised, light settings): from 6 s (16 atoms, 175 k-points) to 2.1 min (32 atoms, 126 k-points) on 16 vCPUs, summing to 3.1 min.", "r²SCAN relaxation, 2 runs (16 atoms): 7 s (200 k-points, 6 steps) and 13 s (490 k-points, 4 steps) on 16 vCPUs (AMD EPYC).", "r²SCAN single point with band energies (16 atoms, 216 k-points, bands at 104 k-points): 27 s on 16 vCPUs (AMD EPYC 7R43).", "The learned potential PET-MAD, first guess at the structure, which DFT may not use (16 atoms): 24 s on 4 vCPUs (Intel Xeon).", "r²SCAN single point, 5 runs (16 atoms): from 11 s (175 k-points, light settings) to 85 s (175 k-points, spin-polarised, light settings) on 4 vCPUs (AMD EPYC), summing to 2.6 min.", "r²SCAN single point, 15 runs: from 8 s (16 atoms, 252 k-points, spin-polarised, light settings) to 9.2 min (64 atoms, 112 k-points, spin-polarised) on 16 vCPUs (AMD EPYC), summing to 25 min.", "r²SCAN relaxation, 4 runs (spin-polarised): from 16 s (16 atoms, 175 k-points, 5 steps) to 8.5 min (64 atoms, 48 k-points, 4 steps) on 16 vCPUs (AMD EPYC), summing to 14 min.", "r²SCAN single point, 3 runs (spin-polarised, light settings): from 31 s (16 atoms, 175 k-points) to 2.1 min (32 atoms, 144 k-points) on 16 vCPUs (AMD EPYC), summing to 4.5 min.", "r²SCAN single point (16 atoms, 175 k-points, spin-polarised, light settings): 2.3 min on 4 vCPUs (AMD EPYC).", "r²SCAN single point with band energies (16 atoms, 480 k-points, bands at 104 k-points, spin-polarised): 35 s on 16 vCPUs (AMD EPYC).", "The learned potential PET-OMat, relaxations of the shaken end members, with the choice of their supercell (64 atoms): 28 s on 4 vCPUs (Intel Xeon).", "icet and the learned potential PET-OMat, search for a special quasirandom structure, and its relaxation to start DFT from (64 atoms): 32 s on 4 vCPUs (Intel Xeon).", "Together these used 13 vCPU-hours.", "Its runs, timed or not, include those on its pure end members."]}}